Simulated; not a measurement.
{"formula": "Y5Mg4Hf", "space_group": "P4/mmm", "property": "magnetic ground state among collinear orders", "method": {"name": "r²SCAN", "program": "dft", "known_error": "On metals with no moment on V to Ni or in an f shell in our tests, it told rightly whether a magnet has a net moment or is an antiferromagnet in 4 of 7, gave moments to 7 of 18 that have no magnetic order, and made weak magnets' moments several times too large. Its competing phases and elements may have used any of our builds. Put on one zero, their energies agreed within 0.13 meV per atom in nine of ten, but about one magnetic run in fifty ended in another state."}, "notes": ["The moments are spins alone, and a site's is that within a sphere whose radius is about 0.4 of its atom's shortest bond.", "A label such as Y1 counts that element's sites, in the structure's order.", "The values with spin–orbit coupling rest on a further run, with no atom moved and the spins started along c. All the others leave it out.", "The polarisation is averaged over about 0.1 eV."], "caution": "Some of these results are doubtful; see the notes after them.", "structure": {"cell": {"a": 3.609, "c": 21.162}, "sites": [["Y", "1a", 0, 0, 0], ["Y", "2g", 0, 0, 0.1938], ["Y", "2g", 0, 0, 0.3987], ["Mg", "2h", 0.5, 0.5, 0.0971], ["Mg", "2h", 0.5, 0.5, 0.2939], ["Hf", "1d", 0.5, 0.5, 0.5]], "relaxed_in": "r²SCAN", "starting_structure": "a calculated one from the Alexandria database"}, "values": {"magnetic_order": "ferromagnetic", "kind_of_order_is_decided_in_this_method": false, "net_moment_μB_per_formula_unit": 0.74, "magnetisation_T": 0.031, "site_moments_μB": {"Y1": 0.1, "Y2": 0.13}, "spin_polarisation_at_fermi_level_percent": 14, "with_spin_orbit": {"net_spin_moment_μB_per_formula_unit": 0.76}, "without_it_on_the_same_k_points": {"net_spin_moment_μB_per_formula_unit": 0.75}, "list_of_orders": [{"order": "parallel spins", "energy_meV_per_magnetic_atom": 0}, {"order": "parallel spins on Y1 with Y2 opposed", "energy_meV_per_magnetic_atom": 2.4}, {"order": "no moments", "energy_meV_per_magnetic_atom": 4.3}]}, "ground_state": {"method": "r²SCAN", "program": "dft", "energy_above_hull_meV_per_atom": 62}, "notes_on_the_results": {"notes": ["By their coarse meshes of k-points, the list's energies can be several meV off.", "The magnetic order is undecided, since the lowest states are too close to rank with confidence. One of them has a net moment of 0.2 μB per formula unit, and the values are for another. DFT often gives a metal weak moments that the real one lacks, so this one's may not be real.", "No state is clearly lower than this one, of those found from nine collinear starts. The list's distances and energies, per magnetic atom, are from rougher runs with fewer k-points, on the structure relaxed from parallel spins. With the full k-points, and relaxed only where that promised a gain, the best other state lies 5.9 meV per magnetic atom higher. One rougher run, whose opposed spins are slight within the atomic spheres, ended 0.6 meV per magnetic atom below parallel spins, and isn't counted among the other states. So parallel spins may lead by less or not at all. The atoms that count as magnetic here are 3/5 of the Y."]}}